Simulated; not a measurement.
{"formula": "La5Zn2Ga", "space_group": "I4/mcm", "property": "relaxed structure and formation energy", "method": {"name": "r²SCAN", "program": "dft", "known_error": "On alloys and other crystals with few anions or none in our tests, it missed measured formation enthalpies by 0.05 eV per atom and volumes by 1.5% on average. Its competing phases and elements may have used any of our builds. Put on one zero, their energies agreed within 0.13 meV per atom in nine of ten, but about one magnetic run in fifty ended in another state."}, "notes": ["The hull is built from a list of measured and predicted phases of these elements, in the same method. Most of those were relaxed by a learned potential and then loosely by DFT, which in a few left the potential's cell as it was.", "The states at the Fermi level are averaged over about 0.1 eV.", "A label such as La1 counts that element's sites, in the structure's order.", "The formation energy is relative to double hcp La, hcp Zn and α-Ga.", "Our list of phases has no other structure of this formula, so none was compared."], "caution": "Some of these results are doubtful; see the notes after them.", "structure": {"cell": {"a": 7.846, "c": 15.455}, "sites": [["La", "4c", 0, 0, 0], ["La", "16l", 0.1723, 0.6723, 0.153], ["Zn", "8h", 0.3852, 0.8852, 0], ["Ga", "4a", 0, 0, 0.25]], "relaxed_in": "r²SCAN", "before_relaxation": {"source": "a calculated one from the Alexandria database", "space_group": "I4/mcm", "cell": {"a": 7.797, "c": 15.545}, "sites": [["La", "4c", 0, 0, 0], ["La", "16l", 0.1695, 0.6695, 0.1539], ["Zn", "8h", 0.3826, 0.8826, 0], ["Ga", "4a", 0, 0, 0.25]]}}, "values": {"formation_energy_eV_per_atom": -0.33, "energy_above_hull_meV_per_atom": 31, "cohesive_energy_eV_per_atom": 3.51, "band_gap_eV": 0.0, "states_at_fermi_level_per_eV_per_atom": 0.88, "unenhanced_sommerfeld_coefficient_mJ_per_K2_per_mol_of_atoms": 2.08, "density_g_per_cm3": 6.25, "volume_Å3_per_atom": 29.73, "magnetic_order": "ferromagnetic", "kind_of_order_is_decided_in_this_method": false, "net_moment_μB_per_formula_unit": 1.22, "dimensions_of_bonding": 3, "is_polar": false, "nearest_neighbours_Å": {"Zn–Zn": 2.55, "La–Zn": 3.15, "La–Ga": 3.27}, "neighbours": {"La1": "4 Zn at 3.15 Å, 8 La at 3.75 Å and 2 Ga at 3.86 Å", "La2": "2 Ga at 3.27 Å, 3 Zn (2 at 3.30 and 1 at 3.34 Å) and 10 La at 3.46 to 4.11 Å", "Zn": "1 Zn at 2.55 Å and 8 La (2 at 3.15, 4 at 3.30 and 2 at 3.34 Å)", "Ga": "10 La (8 at 3.27 and 2 at 3.86 Å)"}, "lowest_mixture_of_other_formulas": [{"formula": "La2Zn", "space_group": "I4/mmm", "share_of_atoms": 0.5, "formation_energy_eV_per_atom": -0.242, "structure_is_by_analogy": true}, {"formula": "La5Ga3", "space_group": "P4/ncc", "share_of_atoms": 0.333, "formation_energy_eV_per_atom": -0.557, "structure_is_from": "the Materials Project"}, {"formula": "LaZn", "space_group": "Pm-3m", "share_of_atoms": 0.167, "formation_energy_eV_per_atom": -0.329, "structure_is_from": "the Materials Project"}], "energy_above_that_mixture_meV_per_atom": 31}, "notes_on_the_results": {"notes": ["DFT reaches this structure both by itself and after a learned potential has taken the relaxation's first steps. No distortion of lower symmetry was looked for, except any that an order of spins or orbitals brings, so the crystal may be unstable against one.", "The magnetic order is undecided, since a rougher run with opposed spins, which are slight within the atomic spheres, ended near or below parallel spins and wasn't followed up. DFT often gives a metal weak moments that the real one lacks, so this one's may not be real."]}, "run_times": {"relaxation_and_ground_state": ["The learned potential PET-MAD, first guess at the structure, which DFT may not use (16 atoms): 11 s on 4 vCPUs (AMD EPYC).", "r²SCAN single point, 7 runs (16 atoms): from 14 s (75 k-points, light settings) to 99 s (75 k-points, spin-polarised, light settings) on 4 vCPUs (AMD EPYC), summing to 5.7 min.", "r²SCAN single point, 27 runs (spin-polarised): from 19 s (16 atoms, 128 k-points, light settings) to 2.5 min (16 atoms, 75 k-points, light settings) on 16 vCPUs, summing to 27 min.", "r²SCAN relaxation, 4 runs (16 atoms): from 11 s (75 k-points, 4 steps) to 63 s (5×5×5 k-mesh, spin-polarised, 11 steps) on 16 vCPUs (AMD EPYC), summing to 1.9 min.", "r²SCAN single point with band energies (16 atoms, 200 k-points, bands at 61 k-points, spin-polarised): 74 s on 16 vCPUs (Intel Xeon).", "Together these used 8.5 vCPU-hours."]}}